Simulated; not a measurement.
{"step": "Mo(HI)(NH)I2* → Mo(NH)I2* + HI*", "face": "β-Mo₂N(001)", "about": "Part of a network of reactions for the thermal atomic layer deposition of Mo2N on itself. The slab was cut from the crystal at rev-vdW-DF2's lattice (a = 4.244, c = 7.987 Å), and is 10.3 Å thick, with its lowest 67% of atoms held and Mo and N outermost. In rev-vdW-DF2 it had the lowest surface energy of 12 endings with the film's own formula, of 8 low-index faces that aren't polar, each in its smallest cell. In rev-vdW-DF2's tests of this slab with Cl, CO and an adatom, a finer k-mesh than the energies' moved an energy of adsorption by up to 0.03 eV (1.3%), a wider cell (where the site was the same) by 0.01 eV (0.4%), and more held layers by 0.01 eV (0.6%), where the percentages are of those energies' mean size. In rev-vdW-DF2 3.5% of the bulk crystal's phonon modes are imaginary, down to 125i cm⁻¹, so it may distort, though this slab didn't. By that functional's static energies this ending would take up more N wherever the film is stable, so a lone fragment here binds to a face that would probably be partly covered. Vibrations are taken on a rigid slab, so by the reduced mass the stretch of a bond to one of its N, other than H's, can be a quarter or more too low. The film is taken to be this form of the crystal, though it may grow in another, or be amorphous.", "method": "Plane-wave PAW DFT in our DFT code. rev-vdW-DF2 made the structures and vibrations, from starts that learned potentials proposed, and r²SCAN+rVV10, optB88-vdW and RPBE are single points on those structures. optB88-vdW is close kin to rev-vdW-DF2, so their agreement shows little, and RPBE has no dispersion, so it binds large fragments too weakly. A star marks what is adsorbed. Each fragment is alone in its cell on a clean face, where a film that grows is crowded and rough. Energies are electronic, with no zero-point energy unless they say so. The slab is Mo72N36, with its lowest 72 atoms held, in a cell of 1.08 nm² by 27.5 Å, with a dipole correction. Its k-mesh is 2×2 shifted for structures and 3×3 shifted for energies, which are extrapolated from a Gaussian smearing of 0.2 eV. Each energy had a search for lower electronic states. rev-vdW-DF2's also tested for a magnet, and the other methods have spin only where it found one. Wavenumbers are with the slab held still, so by the reduced mass the stretch of a bond to one of its atoms is too low, by up to about half where that atom is much the lighter. Reactants and products are each at their lowest found, and apart, from runs that aren't among those timed here. Atoms count as bonded within 1.22 times the sum of their covalent radii plus 0.1 Å, and hollows of different stacking aren't told apart.", "search": "The learned potential PET-MAD began 18 scans and 40 guesses with the bonds half made, and refined the lowest, which it also tried at 24 other places. Another learned potential climbed from 32 copies of the lowest tops. A second search began from a low pose of Mo(HI)(NH)I2* that DFT had relaxed, and DFT also tried pulling that apart. DFT tried 3 of the lowest paths, and a lower one may exist. Moves between sites and conformers are taken to be faster than the step. One calculator jumped between all these structures, which is the likely cause of any warning on its trajectory's energy.", "known_errors": ["Against 15 barriers of small molecules on Ru, Rh, Ir and NiAl, derived from measurements (three are those of functionals that match molecular beams, one of them RPBE), the mean absolute error was 0.41 eV (46% of the mean size) in rev-vdW-DF2, 0.50 (55%) in r²SCAN+rVV10, 0.35 (39%) in optB88-vdW and 0.16 (18%) in RPBE. On average rev-vdW-DF2 put the 7 from the gas 0.56 eV (77%) too low, the 5 splittings on the surface 0.29 eV (31%) too low and the 3 recombinations 0.28 eV (22%) too high. In rev-vdW-DF2, 29 differences between them of over 0.2 eV (0.87 on average) were 58% off, and 86% had the right sign. So rev-vdW-DF2 missed our pass mark (0.2 eV and 25%, with differences under 50% off and 85% right in sign). RPBE met it. Trends between faces are barely tested. No measured case had a halogen, a precursor or a large ligand, or was on Mo or a silicide.", "In all 26 whole reactions that were checked against tabulated enthalpies (of metal halides, carbonyls and RuO₄), all four methods put the way from the gaseous precursor to the film too far uphill, by a mean 1.6 to 1.9 eV a molecule (47% to 57% of the mean size). Their spread doesn't show this error, and how it's shared among the steps is unknown.", "A random 162 steps were searched again on PET-MAD alone, about three times as hard and from another seed. In rev-vdW-DF2 its top was over 0.1 eV lower (about 14% of a typical barrier) in 24, and that much higher in 11. Only 10 of the lower ones were converged saddles that lead to the products, and those were at most 0.5 eV lower.", "As a test of the program alone, VASP made r²SCAN+rVV10 single points on the same structures for 1099 steps of smaller fragments without spin. Its barriers differed from our DFT code's by a mean 0.004 eV (0.6% of their mean size), and by at most 0.03."], "outcome": "The top is a saddle that was converged on DFT's forces, with a negative curvature along its mode. DFT relaxations from its two sides gave the structures before and after it. Those could stop at 0.05 eV/Å, so either may be a shelf and no true minimum.", "top_above_the_reactants_eV": {"rev-vdW-DF2": 0.17, "r²SCAN+rVV10": 0.16, "optB88-vdW": 0.16, "RPBE": 0.28, "range": "0.12 eV, 62% of their mean size (0.01 eV without RPBE)"}, "reaction_energy_eV": {"rev-vdW-DF2": -0.17, "r²SCAN+rVV10": -0.21, "optB88-vdW": -0.22, "RPBE": -0.27, "range": "0.10 eV, 46% of their mean size (0.05 eV without RPBE)", "signs": "agree"}, "rates": {"about": "By transition-state theory, at kT/h over the highest in free energy of the top and the two sides, with no tunnelling, diffusion or count of equivalent paths. Where two fragments meet, a constant is per site, and is to be multiplied by both coverages. The adsorbate's atoms vibrate harmonically on a rigid slab, with imaginary modes and those under 50 cm⁻¹ raised to that, which understates the entropy of what is loosely bound.", "°C": [200, 300, 400], "forward": {"rev-vdW-DF2_zero_point_change_to_the_top_eV": -0.02, "rev-vdW-DF2_prefactor_over_the_top_at_300_°C_per_s": "3.3e+12", "log10_rate_constant_per_s": {"rev-vdW-DF2": [11.0, 11.3, 11.5], "r²SCAN+rVV10": [11.0, 11.3, 11.5], "optB88-vdW": [11.1, 11.4, 11.5], "RPBE": [9.8, 10.3, 10.6], "range": [1.3, 1.1, 0.9], "range_without_RPBE": [0.1, 0.1, 0.0]}}, "backward": {"rev-vdW-DF2_zero_point_change_to_the_top_eV": 0.02, "rev-vdW-DF2_prefactor_over_the_top_at_300_°C_per_s": "2.3e+12", "log10_rate_constant_per_s": {"rev-vdW-DF2": [8.6, 9.3, 9.7], "r²SCAN+rVV10": [8.2, 8.9, 9.5], "optB88-vdW": [8.2, 8.9, 9.4], "RPBE": [6.4, 7.4, 8.1], "range": [2.2, 1.9, 1.6], "range_without_RPBE": [0.4, 0.4, 0.3]}}}, "in_rev-vdW-DF2": {"apart": {"Mo(HI)(NH)I2*": "Mo to 4 Mo and 1 N; I to 3 Mo; I to 2 Mo; N to 2 Mo", "Mo(NH)I2*": "Mo to 3 Mo; I to 2 Mo (×2); N to 1 Mo", "HI*": "I to 2 Mo"}, "along_the_path": {"before": {"eV_against_the_top_on_the_structures_mesh": -0.17, "parting_Mo1–I2_Å": 2.84, "bonded": "Mo to 4 Mo and 1 N; I to 3 Mo; I to 2 Mo; N to 2 Mo"}, "top": {"eV_against_the_top_on_the_structures_mesh": 0.0, "parting_Mo1–I2_Å": 3.41, "bonded": "Mo to 4 Mo and 1 N; I to 4 Mo; I to 2 Mo; N to 2 Mo"}, "after": {"eV_against_the_top_on_the_structures_mesh": -0.2, "parting_Mo1–I2_Å": 4.42, "bonded": "Mo to 4 Mo and 1 N; I to 1 Mo; I to 3 Mo; I to 2 Mo; N to 2 Mo"}}, "at_the_top": {"bonds_to_the_slab_Å": {"Mo1–N(s)": [2.01], "Mo1–Mo(s)": [2.54, 2.66, 2.98, 3.13], "I4–Mo(s)": [2.92, 3.1, 3.4, 3.4], "I5–Mo(s)": [2.92, 3.0], "N6–Mo(s)": [2.14, 2.15]}, "own_bonds_Å": {"I2–H3": 1.71, "Mo1–I4": 2.92, "Mo1–N6": 2.09, "N6–H7": 1.03}, "bader_charge_e": -1.16, "bader_charges_e": {"Mo1": 0.73, "I2": -0.02, "H3": -0.12, "I4": -0.43, "I5": -0.43, "N6": -1.26, "H7": 0.35}, "work_function_eV": {"clean": 4.15, "with_it": 3.92}, "d_band_centre_of_the_bonded_atoms_when_clean_eV": -0.3, "largest_move_of_a_slab_atom_Å": 0.46, "wavenumbers_cm-1": "42i 29 35 45 51 55 76 85 90 96 154 221 265 302 331 402 555 697 772 1687 3368", "structure_Å": "Mo1 0.00 0.00 1.48; I2 0.13 3.17 2.73; H3 0.22 3.91 4.27; I4 2.85 0.04 2.12; I5 -0.45 -3.32 2.13; N6 -2.08 0.18 1.34; H7 -2.75 0.24 2.11; Mo(s) -2.04 1.55 -0.31; Mo(s) 1.04 -1.38 -0.38; N(s) -0.50 0.17 -0.46; Mo(s) -2.08 -1.34 -0.18; Mo(s) 1.07 1.73 -0.23; Mo(s) 3.99 1.62 -0.30; Mo(s) 3.97 -1.26 -0.25; Mo(s) -1.96 -4.30 -0.26; Mo(s) 0.92 -4.33 -0.25"}}, "doubts": ["Some of these results are doubtful; see the notes after them."], "notes_on_the_results": {"doubts": ["Mo(HI)(NH)I2* had the program's warning on its electronic state: density in vacuum.", "Mo(NH)I2* had the program's warning on its electronic state: density in vacuum."]}, "run_times": ["a search for a fragment's poses with the learned potential PET-MAD (115 atoms): 1,248 s on 16 vCPUs (AMD EPYC).", "a search for a step's saddles with the learned potential PET-MAD, 2 runs (115 atoms): 1,174 to 2,531 s each on 16 vCPUs (AMD EPYC, Intel Xeon).", "rev-vdW-DF2 search for a saddle and its ends in our DFT code, with the learned potential PET-MAD choosing the steps, 3 runs (115 atoms): 1,606 to 4,406 s each on 16 vCPUs (AMD EPYC, Intel Xeon).", "rev-vdW-DF2 relaxation of a slab in our DFT code (108 atoms): 56 s on 16 vCPUs (AMD EPYC).", "rev-vdW-DF2 single point on a slab in our DFT code, with a search for lower electronic states, 3 runs (108 to 115 atoms): 31 to 1,487 s each on 16 vCPUs (AMD EPYC, Intel Xeon).", "r²SCAN+rVV10 single point on a slab in our DFT code, with a search for lower electronic states, 2 runs (108 to 115 atoms): 227 to 466 s each on 16 vCPUs (AMD EPYC, Intel Xeon).", "optB88-vdW single point on a slab in our DFT code, with a search for lower electronic states, 2 runs (108 to 115 atoms): 84 to 95 s each on 16 vCPUs (AMD EPYC, Intel Xeon).", "RPBE single point on a slab in our DFT code, with a search for lower electronic states, 2 runs (108 to 115 atoms): 122 to 133 s each on 16 vCPUs (Intel Xeon).", "searches for saddles and their ends with a learned potential, and not DFT (115 atoms): 43 s on one shared H100.", "rev-vdW-DF2 force constants of an adsorbate by finite differences in our DFT code, 2 runs (115 atoms): 450 to 1,114 s each on 16 vCPUs (AMD EPYC, Intel Xeon)."]}